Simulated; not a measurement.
{"material": "P6₃/m Nb₃Te₄(10-10) on C2/c Cu₆Sn₅(001)", "family": "joints between two conductors", "design": {"substrate": "Cu6Sn5", "film": "Nb3Te4", "fit": 1}, "method": "One abrupt interface between two stoichiometric slabs in vacuum, at 0 K, with the film strained to the substrate. Indices are on the axes of each space group's standard setting. Each crystal was relaxed beforehand in r²SCAN+rVV10 in VASP. The learned potential PET-MAD ranked its faces and endings, and with D3 chose the arrangement, and but for magnetic metals and some other magnets set the film's thinning and inner displacements and each slab's far face, which DFT holds as they are. r²SCAN+rVV10 in our DFT code (PAW, 480 eV, dipole correction) relaxed up to 6 Å on each side of the interface, and the same atoms of each slab alone, for up to three pairs of endings. The values are those of the pair with the highest work of separation less the cost of its two cuts, which is the potential's less what the bare slabs gain in DFT.", "check_against_measurements": {"summary": "The works were compared with published values for 30 pairs. The 6 pairs of solid elements, whose values rest on estimated surface energies, were 0.27 J/m² off (root mean square), but the 24 of a metal on a carbide, nitride or boride, mostly measured as liquid drops and then raised by 28% (the median by which the solid metals' calculated surface energies exceed their liquids' measured surface tensions), were 1.3 J/m² too high on average, and their differences hardly beat predicting none (1.15 against 1.26 J/m²). The work functions of 41 faces, nearly all of elements, were 0.31 eV off, and 0.11 eV too low on average. Works between other compounds, and the distance, are unchecked. About a fifth of the library was added after this comparison: most of its magnets, ordered alloys and semimetals, every crystal of over 24 atoms, and those with Pr, Nd or a noble gas.", "properties": {"work of separation": {"bar": "missed, with an error in a change of 1.18 J/m², against a bar of 0.45 and 1.44 for predicting no change", "least_change_taken_as_resolved": "1.45 J/m²"}, "contact potential": {"bar": "missed, with an error in a change of 0.41 eV, against a bar of 0.30 and 0.82 for predicting no change", "least_change_taken_as_resolved": "0.45 eV"}}}, "warnings": ["Nothing tests how far the two crystals would react in time, or whether this interface could be grown. Other faces, endings or oxygen contents can give very different values."], "substrate": {"formula": "Cu6Sn5", "space_group": "C2/c", "lattice_lengths_A": [10.944, 7.237, 9.824], "face": "(001)", "cells_in_the_ending": 1, "outer_planes_before_relaxing": "Cu, Sn at 0.3 Å, Cu at 0.9 Å, CuSn at 1.4 Å", "on_the_relaxed_bare_face": "each element's outermost atom lies at a depth of 0.0 Å for Sn and 0.1 Å for Cu", "bare_work_function_eV": 4.48}, "film": {"formula": "Nb3Te4", "space_group": "P6_3/m", "lattice_lengths_A": [10.752, 10.752, 3.648], "face": "(10-10)", "cells_in_the_ending": 1, "outer_planes_before_relaxing": "Nb, Te at 0.3 Å, Te at 1.5 Å, Nb at 1.9 Å", "on_the_relaxed_bare_face": "each element's outermost atom lies at a depth of 0.0 Å for Nb and 0.0 Å for Te", "note": "The lattice lengths are the unstrained crystal's, and the bare levels the strained film's.", "bare_work_function_eV": 3.66}, "fit": "2 cells of Nb₃Te₄(10-10) on 2 of Cu₆Sn₅(001), with [0001] along [010], in 79.2 Å² and 122 atoms; the film is strained by +1.8% and −0.8% in the plane and −0.3% along its normal", "values": {"work_of_separation_J_per_m2": 1.28, "shortest_distance_across_A": 2.56, "contact_potential_eV": -0.82}, "standard_errors": {}, "definitions": {"work_of_separation_J_per_m2": "The energy to part the interface into two relaxed slabs, with the film still strained.", "shortest_distance_across_A": "The shortest distance between an atom of the substrate and one of the film.", "contact_potential_eV": "The film's work function less the substrate's, on the bare faces that join."}, "search": ["the learned potential PET-MAD, with D3's dispersion, relaxed 120 placings of 6 pairs of endings, and has a work of separation of 1.44 J/m² for this one", "Cu₆Sn₅ ends, before relaxing and in one cell of its face, in Cu, Sn at 0.3 Å, Cu at 0.9 Å, CuSn at 1.4 Å", "Nb₃Te₄ ends, before relaxing and in one cell of its face, in Nb, Te at 0.3 Å, Te at 1.5 Å, Nb at 1.9 Å"], "other_endings": ["in the same DFT with Cu₆Sn₅ ending in Cu, CuSn at 0.9 Å, Sn at 1.3 Å, Cu at 2.1 Å, which ranks 0.05 J/m² behind: contact potential −0.76 eV and work of separation 1.27 J/m², with a bare work function of 4.42 eV for Cu₆Sn₅ and Te–Cu nearest across (its joined cell's furthest atom, of Cu, moved 0.50 Å)", "in the same DFT with Cu₆Sn₅ ending in CuSn, Sn at 0.6 Å, Cu at 1.3 Å, Sn at 1.7 Å, which ranks 0.10 J/m² behind: contact potential −0.86 eV and work of separation 1.18 J/m², with a bare work function of 4.53 eV for Cu₆Sn₅ and Te–Cu nearest across (its joined cell's furthest atom, of Sn, moved 0.72 Å)"], "bonding": "shortest distance across 2.56 Å (Te–Cu, the film's atom first); contacts within 1.17 times their covalent radii and 0.7 Å of both atoms' shortest: Te–Cu 3.8 per nm² at 2.56–2.89 Å, Nb–Cu 7.6 per nm² at 2.69–3.27 Å, Te–Sn 1.3 per nm² at 2.80 Å, Nb–Sn 3.8 per nm² at 2.91–3.38 Å", "structure": {"cell_A": [[-3.992, 6.036, 0.0], [-9.128, -6.036, 0.0], [0.0, 0.0, 44.8]], "symbols": "Sn Cu Sn Cu Sn Cu Cu Sn Cu Sn Cu Sn Cu Sn Cu Sn Cu Cu Sn Cu Sn Cu Sn Cu Sn Cu Sn Cu Cu Sn Cu Sn Cu Sn Cu Sn Cu Sn Cu Cu Sn Cu Sn Cu Sn Cu Sn Cu Sn Cu Cu Sn Cu Sn Cu Sn Cu Sn Cu Sn Cu Cu Sn Cu Sn Cu Te Te Te Nb Nb Nb Nb Te Te Te Nb Te Te Nb Te Te Te Nb Nb Nb Nb Te Te Te Nb Te Te Nb Te Te Te Nb Nb Nb Nb Te Te Te Nb Te Te Nb Te Te Te Nb Nb Nb Nb Te Te Te Nb Te Te Nb", "substrate_atoms": 66, "positions_from_the_learned_potential_A": [[-7.54, -2.24, 6.51], [-4.71, 1.24, 6.97], [-10.89, -1.47, 6.88], [-6.66, -0.07, 7.77], [-2.3, 1.53, 7.89], [-8.73, -1.16, 8.7], [-4.38, 0.04, 9.15], [-8.46, -3.82, 9.11], [-10.7, -2.48, 9.55], [-3.92, 4.69, 10.12], [-3.43, 2.07, 10.43], [-9.51, -0.52, 11.25], [-5.34, 0.81, 11.5], [-10.27, -3.86, 11.78], [-7.22, -0.47, 12.55], [-4.18, 2.92, 12.88], [-9.12, -1.91, 13.47], [-8.86, -4.45, 13.92], [-11.41, -0.59, 13.92], [-1.96, 2.83, 14.38], [-1.81, 0.19, 14.9], [-4.05, 1.66, 15.28], [-8.9, -2.95, 16.14], [-6.0, 0.44, 16.34], [-3.0, 3.72, 16.61], [-7.9, -0.86, 17.37], [-3.56, 0.62, 17.66], [-9.92, -2.0, 18.58], [-12.11, -0.82, 18.73], [-9.7, -4.73, 18.65], [-2.7, 2.71, 19.39], [-7.59, -2.02, 19.84], [-4.76, 1.2, 19.85], [-4.97, 3.8, 6.51], [-7.28, -4.79, 6.97], [-4.33, -1.47, 6.88], [-4.1, 5.97, 7.77], [-8.86, 1.53, 7.89], [-2.17, -1.16, 8.7], [-10.94, 0.04, 9.15], [-5.89, 2.22, 9.11], [-4.14, -2.48, 9.55], [-6.49, -1.35, 10.12], [-9.99, 2.07, 10.43], [-2.95, -0.52, 11.25], [-7.9, -5.23, 11.5], [-7.71, 2.18, 11.78], [-4.65, 5.57, 12.55], [-6.75, -3.11, 12.88], [-6.55, 4.13, 13.47], [-6.29, 1.59, 13.92], [-4.85, -0.59, 13.92], [-8.52, 2.83, 14.38], [-8.37, 0.18, 14.96], [-10.59, 1.64, 15.32], [-6.32, 3.08, 16.05], [-12.5, 0.41, 16.34], [-5.66, -2.25, 16.56], [-1.34, -0.82, 17.24], [-10.1, 0.59, 17.79], [-3.43, -2.0, 18.24], [-5.63, -0.79, 18.71], [-7.16, 1.37, 18.82], [-5.39, -3.27, 19.06], [-5.06, 3.76, 19.37], [-7.36, -4.64, 19.94], [-9.49, 1.03, 38.29], [-9.29, -5.35, 37.97], [-3.55, -1.56, 37.79], [-4.86, 4.08, 37.07], [-5.97, -3.16, 36.32], [-11.03, 0.0, 36.22], [-2.8, -1.06, 35.11], [-4.07, 4.61, 34.51], [-7.68, 2.22, 34.69], [-7.47, -4.15, 34.21], [-5.36, -2.75, 32.55], [-3.04, -1.23, 32.21], [-9.55, 0.99, 30.99], [-7.23, 2.51, 30.65], [-5.05, 3.93, 29.08], [-4.8, -2.39, 28.49], [-8.4, -4.79, 28.47], [-9.67, 0.9, 28.01], [-1.54, -0.25, 27.06], [-6.48, 3.03, 26.86], [-7.46, -4.18, 25.89], [-8.74, 1.51, 25.42], [-12.35, -0.86, 25.45], [-3.01, -1.14, 24.86], [-0.75, 0.33, 23.3], [-7.51, -4.33, 22.72], [-5.18, 3.92, 22.16], [-11.94, -0.77, 21.42], [-7.49, -1.99, 38.29], [-11.28, -2.33, 37.97], [-5.55, 1.46, 37.79], [-2.87, 1.06, 37.07], [-7.97, -0.14, 36.32], [-9.03, -3.02, 36.22], [-4.8, 1.96, 35.11], [-2.07, 1.59, 34.51], [-5.69, -0.8, 34.69], [-9.47, -1.13, 34.21], [-7.36, 0.27, 32.55], [-5.04, 1.79, 32.21], [-7.56, -2.03, 30.99], [-5.23, -0.51, 30.65], [-3.05, 0.91, 29.08], [-6.8, 0.63, 28.49], [-10.39, -1.77, 28.47], [-7.67, -2.12, 28.01], [-3.54, 2.77, 27.06], [-4.49, 0.01, 26.86], [-9.49, -1.14, 25.88], [-6.77, -1.53, 25.41], [-10.31, -3.88, 25.46], [-4.97, 1.82, 24.86], [-2.74, 3.28, 23.35], [-9.56, -1.21, 22.8], [-2.93, 1.07, 21.71], [-9.72, -3.49, 21.27]], "relaxed_positions_A": [[-7.54, -2.24, 6.51], [-4.71, 1.24, 6.97], [-10.89, -1.47, 6.88], [-6.66, -0.07, 7.77], [-2.3, 1.53, 7.89], [-8.73, -1.16, 8.7], [-4.38, 0.04, 9.15], [-8.46, -3.82, 9.11], [-10.7, -2.48, 9.55], [-3.92, 4.69, 10.12], [-3.43, 2.07, 10.43], [-9.51, -0.52, 11.25], [-5.34, 0.81, 11.5], [-10.27, -3.86, 11.78], [-7.22, -0.47, 12.55], [-4.18, 2.92, 12.88], [-9.12, -1.91, 13.47], [-8.86, -4.45, 13.92], [-11.41, -0.59, 13.92], [-1.96, 2.83, 14.38], [-1.8, 0.18, 14.91], [-4.05, 1.65, 15.28], [-8.88, -2.94, 16.13], [-5.97, 0.43, 16.36], [-3.04, 3.73, 16.58], [-7.91, -0.82, 17.38], [-3.55, 0.61, 17.67], [-9.9, -1.98, 18.56], [-12.11, -0.84, 18.73], [-9.63, -4.72, 18.66], [-2.66, 2.68, 19.35], [-7.59, -2.0, 19.87], [-4.73, 1.18, 19.88], [-4.97, 3.8, 6.51], [-7.28, -4.79, 6.97], [-4.33, -1.47, 6.88], [-4.1, 5.97, 7.77], [-8.86, 1.53, 7.89], [-2.17, -1.16, 8.7], [-10.94, 0.04, 9.15], [-5.89, 2.22, 9.11], [-4.14, -2.48, 9.55], [-6.49, -1.35, 10.12], [-9.99, 2.07, 10.43], [-2.95, -0.52, 11.25], [-7.9, -5.23, 11.5], [-7.71, 2.18, 11.78], [-4.65, 5.57, 12.55], [-6.75, -3.11, 12.88], [-6.55, 4.13, 13.47], [-6.29, 1.59, 13.92], [-4.85, -0.59, 13.92], [-8.52, 2.83, 14.38], [-8.35, 0.18, 14.96], [-10.58, 1.64, 15.33], [-6.31, 3.05, 16.06], [-12.49, 0.4, 16.33], [-5.68, -2.26, 16.58], [-1.33, -0.83, 17.28], [-10.12, 0.61, 17.83], [-3.43, -2.02, 18.25], [-5.63, -0.79, 18.71], [-7.16, 1.36, 18.99], [-5.39, -3.27, 19.1], [-5.05, 3.73, 19.4], [-7.36, -4.62, 20.0], [-9.44, 1.05, 38.35], [-9.24, -5.32, 38.03], [-3.51, -1.53, 37.85], [-4.82, 4.11, 37.13], [-5.93, -3.13, 36.37], [-10.98, 0.03, 36.27], [-2.76, -1.04, 35.17], [-4.02, 4.64, 34.57], [-7.64, 2.24, 34.75], [-7.43, -4.12, 34.27], [-5.32, -2.72, 32.6], [-2.99, -1.2, 32.26], [-9.51, 1.02, 31.05], [-7.18, 2.54, 30.71], [-5.0, 3.95, 29.14], [-4.76, -2.36, 28.55], [-8.35, -4.76, 28.52], [-9.62, 0.92, 28.06], [-1.5, -0.22, 27.12], [-6.44, 3.05, 26.92], [-7.41, -4.16, 25.98], [-8.69, 1.54, 25.49], [-12.31, -0.84, 25.46], [-2.94, -1.1, 24.92], [-0.77, 0.37, 23.3], [-7.51, -4.36, 22.7], [-5.18, 3.94, 22.19], [-11.89, -0.82, 21.4], [-7.45, -1.97, 38.35], [-11.24, -2.31, 38.03], [-5.5, 1.49, 37.85], [-2.82, 1.09, 37.13], [-7.92, -0.11, 36.37], [-8.99, -2.99, 36.27], [-4.75, 1.98, 35.17], [-2.03, 1.62, 34.57], [-5.64, -0.77, 34.75], [-9.42, -1.1, 34.27], [-7.31, 0.29, 32.6], [-4.99, 1.81, 32.26], [-7.51, -2.0, 31.05], [-5.19, -0.48, 30.71], [-3.01, 0.93, 29.14], [-6.75, 0.66, 28.55], [-10.35, -1.74, 28.52], [-7.63, -2.09, 28.06], [-3.49, 2.8, 27.12], [-4.44, 0.04, 26.92], [-9.44, -1.1, 25.97], [-6.72, -1.5, 25.48], [-10.26, -3.86, 25.48], [-4.91, 1.86, 24.92], [-2.73, 3.26, 23.36], [-9.56, -1.22, 22.87], [-2.95, 1.05, 21.72], [-9.75, -3.46, 21.28]], "largest_force_eV_per_A": 0.034}, "run_times": ["structure search with the learned potential PET-MAD and D3 (122 atoms): 573 s on 16 vCPUs (AMD EPYC).", "r²SCAN+rVV10 relaxation of a slab in our DFT code, 7 runs (56 to 122 atoms): 72 to 954 s each on 16 vCPUs (Intel Xeon).", "r²SCAN+rVV10 single point of a slab in our DFT code, 3 runs (122 atoms): 338 to 480 s each on 60 vCPUs (Intel Xeon).", "r²SCAN+rVV10 single point of a slab in our DFT code, 4 runs (56 to 66 atoms): 118 to 269 s each on 16 vCPUs (Intel Xeon)."]}